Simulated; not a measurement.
{"formula": "La2Zn6Ge3", "space_group": "P-62m", "property": "phonon spectrum", "method": {"name": "harmonic phonons by finite displacements in r²SCAN", "program": "The DFT code for the forces and phonopy 4.13 for the interpolation, with our own scripts for the force constants and sums", "known_error": "In our tests on crystals that r²SCAN makes metals without moments, the entropy at 298 K was typically 2% from the measured one and at worst 13% too low (13 crystals), the highest optical frequency at Γ, without any longitudinal shift, typically 4% and at worst 14% (14), and the zone's boundary wasn't tested."}, "notes": ["The force constants are from frozen waves at 6 distinct wavevectors, on a superlattice that is at least 15 Å across.", "The electrons are smeared by 0.15 eV, which weakens any anomaly that comes from the Fermi surface.", "The sums over the modes are given whether or not the crystal survives to each temperature, and leave out anharmonicity, thermal expansion and the electrons' part.", "The k-points can move a metal's low modes far: in our tests a denser mesh raised one by half in one metal, and made a large imaginary one real in another.", "An instability that the Fermi surface causes between the calculated wavevectors could be missed, as could a weak one to a uniform strain.", "The Debye temperature is that of a Debye spectrum with the same mean frequency, and can lie far from the usual one, which rests on the sound waves.", "The dispersion's lines are in the reciprocal axes of the conventional cell, and run from Γ up to the wave that doubles the primitive cell. A point with * is interpolated, which is least sure for the lowest branches, and can make a real mode imaginary."], "values": {"has_imaginary_modes": false, "highest_frequency_cm-1": 245, "optical_frequencies_at_gamma_cm-1": [63, 66, 66, 72, 93, 93, 96, 99, 99, 103, 110, 110, 113, 123, 126, 126, 152, 152, 168, 168, 172, 172, 195, 195, 207, 207, 213, 213, 215, 243], "frequencies_at_zone_boundary_cm-1": {"M": [49, 54, 57, 62, 63, 67, 77, 79, 88, 91, 100, 108, 109, 111, 116, 120, 120, 121, 121, 126, 151, 168, 169, 178, 182, 189, 190, 208, 209, 212, 214, 218, 244], "L": [59, 71, 74, 77, 82, 84, 92, 95, 100, 102, 104, 111, 114, 116, 118, 120, 124, 130, 143, 155, 157, 160, 161, 171, 176, 176, 183, 211, 212, 212, 217, 222, 245], "A": [70, 79, 79, 84, 87, 87, 91, 93, 93, 100, 109, 109, 118, 118, 119, 119, 122, 122, 142, 151, 151, 161, 161, 164, 164, 173, 193, 213, 213, 213, 213, 222, 245]}, "dispersion_cm-1": {"(ζ, 0, 0)": {"ζ = 0": [0, 0, 0, 63, 66, 66, 72, 93, 93, 96, 99, 99, 103, 110, 110, 113, 123, 126, 126, 152, 152, 168, 168, 172, 172, 195, 195, 207, 207, 213, 213, 215, 243], "ζ = 1/4*": [33, 35, 55, 60, 63, 65, 75, 86, 87, 92, 95, 98, 106, 112, 116, 118, 122, 124, 125, 143, 151, 167, 168, 175, 178, 190, 193, 207, 208, 213, 214, 216, 243], "ζ = 1/2": [49, 54, 57, 62, 63, 67, 77, 79, 88, 91, 100, 108, 109, 111, 116, 120, 120, 121, 121, 126, 151, 168, 169, 178, 182, 189, 190, 208, 209, 212, 214, 218, 244]}, "(ζ, ζ, 0)": {"ζ = 0": [0, 0, 0, 63, 66, 66, 72, 93, 93, 96, 99, 99, 103, 110, 110, 113, 123, 126, 126, 152, 152, 168, 168, 172, 172, 195, 195, 207, 207, 213, 213, 215, 243], "ζ = 1/3*": [41, 58, 58, 60, 68, 68, 78, 78, 89, 89, 105, 105, 114, 118, 118, 120, 121, 121, 127, 128, 128, 169, 169, 184, 184, 188, 189, 208, 208, 212, 216, 216, 244], "ζ = 1/2": [49, 54, 57, 62, 63, 67, 77, 79, 88, 91, 100, 108, 109, 111, 116, 120, 120, 121, 121, 126, 151, 168, 169, 178, 182, 189, 190, 208, 209, 212, 214, 218, 244]}, "(0, 0, ζ)": {"ζ = 0": [0, 0, 0, 63, 66, 66, 72, 93, 93, 96, 99, 99, 103, 110, 110, 113, 123, 126, 126, 152, 152, 168, 168, 172, 172, 195, 195, 207, 207, 213, 213, 215, 243], "ζ = 1/4": [54, 54, 67, 72, 72, 74, 84, 94, 94, 101, 109, 112, 112, 113, 117, 117, 120, 123, 123, 152, 152, 165, 165, 167, 167, 183, 195, 208, 208, 214, 214, 224, 242], "ζ = 1/2": [70, 79, 79, 84, 87, 87, 91, 93, 93, 100, 109, 109, 118, 118, 119, 119, 122, 122, 142, 151, 151, 161, 161, 164, 164, 173, 193, 213, 213, 213, 213, 222, 245]}}, "density_of_states": {"bin_width_cm-1": 20, "percent_of_modes": [0, 1, 4, 12, 13, 19, 9, 6, 13, 5, 13, 2, 3]}, "mean_frequency_cm-1": 135, "mean_frequency_by_element_cm-1": {"La": 113, "Zn": 129, "Ge": 164}, "debye_temperature_of_the_mean_frequency_K": 260, "widest_gap_cm-1": 18, "branch_groups": [{"branches": 27, "range_cm-1": [0, 195], "kinetic_energy_percent": {"Zn": 56, "Ge": 22, "La": 22}}, {"branches": 5, "range_cm-1": [207, 224], "kinetic_energy_percent": {"Ge": 59, "Zn": 40}}, {"branches": 1, "range_cm-1": [242, 245], "kinetic_energy_percent": {"Zn": 85, "Ge": 14}}], "zero_point_energy_meV_per_atom": 25.2, "vibrational_free_energy_meV_per_atom": {"50 K": 24, "100 K": 20, "200 K": -3, "298 K": -38, "600 K": -187, "1000 K": -444}, "vibrational_entropy_J_per_K_mol_atoms": {"50 K": 4.7, "100 K": 14.4, "200 K": 28.8, "298 K": 38.2, "600 K": 55.3, "1000 K": 67.9}, "isochoric_heat_capacity_J_per_K_mol_atoms": {"50 K": 9.5, "100 K": 18.1, "200 K": 22.8, "298 K": 24.0, "600 K": 24.7, "1000 K": 24.9}, "isochoric_specific_heat_at_298_K_J_per_g_K": 0.297, "mean_on_site_force_constant_N_per_m": {"La": 112, "Zn": 75, "Ge": 126}, "rms_displacement_along_one_axis_at_298_K_Å": {"La": 0.076, "Zn": 0.11, "Ge": 0.08}, "rms_displacement_along_one_axis_at_0_K_Å": {"La": 0.034, "Zn": 0.049, "Ge": 0.041}, "rms_displacement_by_axis_at_298_K_Å": {"La": {"c": 0.074, "perpendicular to c": 0.077}, "Zn": {"c": 0.123, "perpendicular to c": 0.103}, "Ge": {"c": 0.078, "perpendicular to c": 0.082}}}, "structure": {"cell": {"a": 7.673, "c": 4.136}, "sites": [["La", "2c", "1/3", "2/3", 0], ["Zn", "3f", 0.1873, 0, 0], ["Zn", "3g", 0.7111, 0, 0.5], ["Ge", "3g", 0.377, 0, 0.5]], "relaxed_in": "r²SCAN", "starting_structure": "a measured one from the Crystallography Open Database"}, "ground_state": {"method": "r²SCAN", "program": "dft", "energy_above_hull_meV_per_atom": 0, "magnetic_order": "none"}, "notes_on_the_results": {"notes": ["The zone's boundary is listed only where a wave doubles the cell. The softest mode there has 81% of its kinetic energy on Zn and 15% on La, and moves the atoms mostly perpendicular to c. Zn moves furthest."]}, "run_times": {"this_property": ["r²SCAN single point (11 atoms, 576 k-points): 38 s on 4 vCPUs (AMD EPYC).", "r²SCAN single point, 45 runs: from 34 s (11 atoms, 576 k-points) to 9.7 min (44 atoms, 144 k-points) on 16 vCPUs (AMD EPYC), summing to 1.9 h.", "phonopy, phonon spectrum and thermal properties from given force constants (11 atoms): 1 s on 4 vCPUs (AMD EPYC).", "phonopy, phonon density of states from given force constants (11 atoms): 1 s on 4 vCPUs (AMD EPYC).", "phonopy, phonon dispersion from given force constants (11 atoms): 1 s on 4 vCPUs (AMD EPYC).", "Together these used 31 vCPU-hours."]}}